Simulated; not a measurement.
{"defect": "a vacancy of O", "passivant": "F", "place": "5.8 Å into the amorphous HfO₂ from interface 1, amorphous InGa₃Zn₂O₈ under amorphous HfO₂", "stack": "amorphous HfO₂ on amorphous InGa₃Zn₂O₈", "series": ["the passivants of one O vacancy (at O221, a vacancy of O) in a stack of amorphous HfO₂ on amorphous InGa₃Zn₂O₈, by the passivant", "F at the O vacancy of amorphous HfO₂ in a stack of amorphous HfO₂ on amorphous InGa₃Zn₂O₈, by its depth at interface 1, amorphous InGa₃Zn₂O₈ under amorphous HfO₂", "F, at the vacancy that O221 leaves in a stack of amorphous HfO₂ on amorphous InGa₃Zn₂O₈, and in stacks made from the same glass, by the channel's share of In among In and Ga"], "model": "The clean cell has 260 atoms and is 11.0 × 11.0 Å in the plane. It repeats 14 Å of amorphous InGa₃Zn₂O₈ and 12 Å of amorphous HfO₂, with no vacuum. The periodic stack has 14 Å of amorphous InGa₃Zn₂O₈ and 12 Å of amorphous HfO₂, with two abrupt interfaces and no hydrogen. Both glasses were melted and quenched together, with walls to keep their cations from mixing, on the learned potential NEP89, and then annealed on the learned potential PET-MAD, while a restraint kept the layers from polarising along the normal. This one was chosen from 8 that r²SCAN relaxed, by their energies, gaps, built-in fields and odd coordinations. It was quenched as InGaZnO₄, and Ga then replaced half of the In, evenly in depth and on the sites with fewer neighbours. r²SCAN aged it by keeping whichever of 601 local disturbances lowered it, and relaxed its atoms and its period at a fixed area. The glass rearranged on that replacement, with atoms moving by up to 2.3 Å, so a site may have other neighbours than in the InGaZnO₄ stack. It is one model of many possible local structures.", "method": "Plane-wave PAW DFT in our DFT code, with waves that fade out about a cutoff of 510 eV and end at 561, the one k-point (¼, ¼, ¼) and 0.01 eV of Gaussian smearing. The meta-GGA r²SCAN and the screened hybrid HSE06 each relaxed all the atoms, at a fixed lattice. The learned potential PET-MAD, which knows no charge, relaxed 36 starts of the bare defect and 44 with the passivant, and proposed their forms. Rough neutral single points, and then the relaxed states' orbitals, suggested which charges could be stable with the Fermi level between about 0.3 and 4.5 eV on HSE06's scale below. No charge past ±4 was tried, nor past ±2 in a cell that differs from the clean one only by an O atom or an added H. r²SCAN relaxed the likeliest forms, and any that were built by rule, with the charge +2, +1 or 0 when bare and +1 or 0 with the passivant. In each charge that the bare defect or the passivated one held, it also relaxed any new form among the lowest two that another learned potential found from those forms and 32 or more distortions. For the bare and the passivated defect that search had two rounds, whose starts and forms are counted together, repeats included. The second had more and other distortions, and handed up to twice as many forms to r²SCAN. HSE06 relaxed the lowest of them, and further starts. Each charge's lowest state was then solved again with a free spin and a search for lower electronic states. A charge counts only if it stays at the defect, and its periodic images are removed by this study's own solution of Komsa and Pasquarello's model for layered dielectrics. The single points are only of the charges that HSE06 holds. So small a cell can't show a shallow level. A layer's band edges are calculated apart, in the same functional on a k-mesh, and lined up by the potential at its inner atoms. They are the bulk material's, and lack a thin layer's confinement, though a monolayer's are those of the lone sheet. A crystal's have r²SCAN's shift from spin–orbit coupling, which nothing else has, and a glass's lie in the tails of its bands. No energy has vibrations or temperature.", "known_errors": "Against 10 measured activation energies of H₂'s reaction with dangling bonds and of the H's loss, with zero-point terms, HSE06 was 0.35 eV off on average (16% of their size). That missed our marks, but beat predicting no change between like cases. The others' mean misses were: HISS 0.36 eV (17%), r²SCAN 0.39 eV (18%). At the Si and Ge of a channel, its barriers counted from H₂ in the gas were on average 0.33 eV too low (21%), and its energies to free an H atom 0.48 eV too high (18%). Some of the measured barriers count from H₂ dissolved in the oxide, which could move that first error by 0.1 eV (6%) either way. Those are all in Si, SiGe, SiC or SiO₂, and no other material's, passivant's or step's energy was checked. r²SCAN's anharmonic X–H stretches were on average 2.6% from 12 measured ones, some of them on free surfaces. That failed our check, as it did no better between like cases than predicting no change. Against 10 measured levels of dangling bonds at Si and SiC under SiO₂, HSE06 was 0.58 eV off on average (28% of the gap). That failed our check, as it did no better between like cases than predicting no change. On Si its +1/0 levels were on average 0.31 eV too low (28%), and its 0/−1 levels 0.13 eV too high (12%). On SiC those of a C adatom over a second-layer C, which may not be the measured centre, were 2.01 eV too high (62%). Against 46 measured levels of main-group defects in bulk crystals, placed in the middle of such stacks' channels, HSE06 gave a value for 43, and was 0.13 eV off on average (7% of the gap). That missed our marks, but beat predicting no change between like cases. Against 24 measured levels of transition metals placed likewise, HSE06 was 0.18 eV off on average (13% of the gap). That passed our check. Against 9 measured levels in insulators, which are less surely assigned, HSE06 gave a value for 7, and was 0.54 eV off on average (8% of the insulator's calculated gap), mostly too low. That missed our marks, but beat predicting no change between like cases. Against 36 measured valence offsets at insulators, HSE06 was 0.73 eV off on average (36% of their size), mostly too low. That missed our marks, but beat predicting no change between like cases. HSE06's isotropic hyperfine couplings were a median of 22% from 9 measured ones. That missed our marks, but beat predicting no change between like cases. A 4×4 k-mesh moved r²SCAN's formation energies of seven defects by up to 0.03 eV (about 1%) in a stack on Si that is 12 Å wide, and a Si vacancy's by 0.18 eV (about 5%) in one of 11 Å. The search for forms had one round unless the method says two, and it can miss a lower one, above all in a glass. After one round, a harder search put some charge over 0.1 eV lower in r²SCAN in 18 of 70 random defects, by 0.55 eV on average (19% of those formation energies) and up to 1.3. After two, a third round did so in 8 of 50 others, by 0.47 eV on average (23% of those formation energies) and up to 1.0. A state with fewer than two unpaired electrons had our DFT code's light search for lower electronic states, and its standard one lowered none of 180 such states. In 139 defects, VASP's r²SCAN levels on the same structures differed by 0.02 eV on average (0.8% of the first layer's HSE06 gap). In 73 cases drawn at random, a wider search from another seed found a passivated form over 0.1 eV lower in r²SCAN for 21, by up to 3.44 eV (74% of its binding energy). In 69 cases, VASP's r²SCAN binding energy on the same structures differed by 0.03 eV on average (0.5%).", "notes": ["The lone interstitial: In HSE06's charge −1 it brings the new bonds O64–Hf173, O89–Hf174, O136–Hf147, Hf142–F261, Hf159–O199, Hf175–F261 and Hf180–F261. Charge +1 is lower in part of the gap, with holes in a new bond between two of the stack's anions beside the F. At the valence edge only the ion is used, since such a glass can trap holes in that way by itself.", "In HSE06 the valence band of amorphous HfO₂ reaches into the gap of amorphous InGa₃Zn₂O₈, to 0.52 eV, so a level or a Fermi level under that lies in that band.", "Bare: No vacancy was annealed. An ionic glass can close up around an ionised one, so charge +2 may reach lower forms, which would raise its levels. In two bulk cells of amorphous IGZO, anneals gained 0.5 to 0.9 eV, though much of that may have been the glass's own ageing.", "Bare: None of the other charges that were tried gave HSE06 a deep level in that range. This cell can't show a shallow level.", "Bare: The defect may have further levels in its own layer's wider gap, since a charge whose orbital lies in the bands of amorphous InGa₃Zn₂O₈ can't be kept on it here.", "With the passivant: Other charges were tried only in r²SCAN, which gave none that HSE06 took up. This cell can't show a shallow level.", "With the passivant: The defect may have further levels in its own layer's wider gap, since a charge whose orbital lies in the bands of amorphous InGa₃Zn₂O₈ can't be kept on it here."], "conventions": "Edges, levels and orbitals count from each functional's own valence edge of amorphous InGa₃Zn₂O₈, where that layer comes nearest to the bare defect, though a lone interstitial inside that layer counts from the edge at its own place. A built-in field makes that edge vary with depth, which moves any energy that changes the charge. A binding energy is what it takes to remove the passivant, and a reaction energy is negative where passivation gives energy off. An energy at an edge or at mid-gap has the Fermi level there in amorphous InGa₃Zn₂O₈, and each defect in its lowest held charge. Atoms keep their numbers in the clean stack, added ones follow those, and z runs across the layers. Each near atom is at its periodic image nearest the defect, so a bond may cross the cell's edge. An IAO charge is an atom's charge in our DFT code's intrinsic atomic orbitals.", "band_edges_eV": {"HSE06": {"amorphous InGa₃Zn₂O₈": {"valence": 0.0, "conduction": 2.86}, "amorphous HfO₂": {"valence": 0.52, "conduction": 6.07}}, "HISS": {"amorphous InGa₃Zn₂O₈": {"valence": 0.0, "conduction": 3.81}, "amorphous HfO₂": {"valence": 0.57, "conduction": 6.93}}, "TASK": {"amorphous InGa₃Zn₂O₈": {"valence": 0.0, "conduction": 2.71}, "amorphous HfO₂": {"valence": 0.37, "conduction": 5.69}}, "r²SCAN": {"amorphous InGa₃Zn₂O₈": {"valence": 0.0, "conduction": 1.71}, "amorphous HfO₂": {"valence": 0.4, "conduction": 4.84}}}, "binding_energy_eV": {"against a free F atom": {"at the valence edge": {"HSE06": 2.2, "HISS": 1.86, "r²SCAN": 3.38}, "at mid-gap": {"HSE06": 3.63, "HISS": 3.76, "r²SCAN": 4.23}, "at the conduction edge": {"HSE06": 5.06, "HISS": 5.67, "r²SCAN": 5.09}}, "against interstitial F, as found at one place 4.0 Å into the amorphous HfO₂": {"at the valence edge, with that as the fluoride ion": {"HSE06": 1.41, "r²SCAN": 1.33}, "at mid-gap, with that as the fluoride ion": {"HSE06": 1.41, "r²SCAN": 1.33}, "at the conduction edge, with that as the fluoride ion": {"HSE06": 1.41, "r²SCAN": 1.33}, "at mid-gap, with that in its lowest charge, which in HSE06 is +1": {"HSE06": 1.23, "r²SCAN": 1.33}}}, "reaction_energy_at_mid-gap_eV": {"exchanging atoms with F₂ molecules": {"HSE06": -2.85, "HISS": -3.12, "r²SCAN": -3.38}}, "effect on the gap of amorphous InGa₃Zn₂O₈": {"bare, it has the charge +2 across the gap, as a fixed charge or an ionised donor; with the passivant, it has the charge +1 across the gap, as a fixed charge or an ionised donor": ["HSE06", "HISS", "r²SCAN"]}, "lowest_held_charges_as_the_Fermi_level_rises_through_that_gap": {"bare": {"HSE06": ["+2"], "HISS": ["+2"], "TASK": ["+2"], "r²SCAN": ["+2"]}, "passivated": {"HSE06": ["+1"], "HISS": ["+1"], "r²SCAN": ["+1"]}}, "charge_transition_levels_eV": {"bare": "No deep level was found.", "passivated": "No deep level was found."}, "agreement_of_the_functionals": {"spread_of_the_binding_energy_at_mid-gap": "0.60 eV, or 17% of HSE06's binding energy", "all_give_the_reaction_with_the_elements_one_sign": true, "all_give_one_effect_on_the_gap": true}, "bare_at_mid-gap_in_HSE06": [{"charge": "+2", "net_spin_moment_mu_B": 0, "atoms": [{"atom": "Hf164", "bonds_angstrom": {"O248": 2.027, "O88": 2.057, "O198": 2.094, "O117": 2.131, "O73": 2.153, "O201": 2.259}, "iao_charge": 1.59, "iao_charge_in_the_clean_stack": 1.61}, {"atom": "Hf167", "bonds_angstrom": {"O254": 2.025, "O92": 2.036, "O139": 2.062, "O201": 2.09, "O243": 2.108, "O246": 2.295}, "iao_charge": 1.54, "iao_charge_in_the_clean_stack": 1.52}, {"atom": "Hf176", "bonds_angstrom": {"O208": 2.061, "O254": 2.078, "O138": 2.081, "O131": 2.086, "O126": 2.095, "O216": 2.116}, "iao_charge": 1.55, "iao_charge_in_the_clean_stack": 1.56}], "distances_across_the_defect_angstrom": {"Hf164–Hf167": 3.88, "Hf167–Hf176": 3.9, "Hf164–Hf176": 4.88}, "new_bonds_angstrom": {"O73–Hf164": 2.15, "Hf178–O242": 2.41}, "largest_move_of_a_host_atom_angstrom": {"within 5 Å": 0.66, "beyond": 0.36}, "included_correction_for_periodic_images_eV": 0.18}], "passivated_in_HSE06": [{"charge": "+1", "net_spin_moment_mu_B": 0, "atoms": [{"atom": "F261", "bonds_angstrom": {"Hf164": 2.089, "Hf167": 2.147}, "bond_angles_degrees": [137.9], "iao_charge": -0.49}, {"atom": "Hf164", "bonds_angstrom": {"O248": 1.98, "O88": 2.069, "O198": 2.072, "F261": 2.089, "O117": 2.13, "O73": 2.198}, "iao_charge": 1.61, "iao_charge_in_the_clean_stack": 1.61}, {"atom": "O201", "bonds_angstrom": {"Hf174": 1.997, "Hf167": 2.118, "Hf173": 2.283}, "bond_angles_degrees": [91.4, 97.8, 157.9], "iao_charge": -0.79, "iao_charge_in_the_clean_stack": -0.8}], "new_bonds_angstrom": {"O73–Hf164": 2.2, "Hf164–F261": 2.09, "Hf167–F261": 2.15, "Hf173–O201": 2.28, "Hf178–O242": 2.3}, "broken_bonds_angstrom": {"Hf164–O201": 3.42}, "largest_move_of_a_host_atom_angstrom": {"within 5 Å": 0.79, "beyond": 0.51}, "included_correction_for_periodic_images_eV": 0.04, "near_atoms_angstrom": {"F261": [0.0, 0.0, 0.0], "Hf164": [1.07, 1.24, -1.29], "Hf167": [-0.85, -1.97, -0.03], "O254": [-1.62, -1.17, 1.72], "O201": [-0.95, -1.41, -2.07], "O88": [2.44, -0.3, -1.11], "O198": [-0.63, 2.42, -1.2], "O92": [0.82, -2.59, 1.03], "O131": [-2.26, 1.68, 1.04], "O202": [2.65, -0.15, 1.48], "O126": [0.49, 0.24, 3.09], "O248": [2.22, 2.23, -0.01], "Hf176": [-1.52, 0.65, 2.69], "Hf166": [1.5, -1.47, 2.57], "O117": [1.23, 0.27, -3.18], "O139": [-0.24, -3.67, -1.08], "Hf174": [-0.3, -0.77, -3.84], "O73": [1.77, 2.98, -2.44], "Hf173": [-1.47, -3.54, -2.69]}}], "higher_forms_with_the_passivant": {"charge +1": {"HSE06": [{"eV_higher": 0.13, "net_spin_moment_mu_B": 0, "new_bonds_angstrom": {"O73–Hf164": 2.31, "Hf164–F261": 2.11, "Hf167–F261": 2.26, "Hf178–O242": 2.45}}], "r²SCAN": [{"eV_higher": 0.08, "net_spin_moment_mu_B": 0, "new_bonds_angstrom": {"O73–Hf164": 2.3, "Hf164–F261": 2.12, "Hf167–F261": 2.27, "Hf178–O242": 2.44}}]}}, "charges_tried_and_not_held_with_the_passivant": {"r²SCAN": {"0": "an electron lay in the stack's own empty states, wholly or in part"}}, "run_times": ["r²SCAN relaxation in our DFT code, 39 runs (259 to 261 atoms): 136 to 1,192 s each on 16 vCPUs (AMD EPYC, Intel Xeon).", "search of the defect's forms with the learned potential PET-MAD, 6 runs (259 to 261 atoms): 186 to 950 s each on 16 vCPUs (AMD EPYC).", "r²SCAN single point with a search for lower states in our DFT code, 7 runs (259 to 261 atoms): 153 to 313 s each on 32 vCPUs (AMD EPYC, Intel Xeon).", "r²SCAN rough single points on the proposed forms in our DFT code, 9 runs (259 to 261 atoms): 144 to 268 s each on 16 vCPUs (AMD EPYC).", "relaxations with a learned potential, and not DFT, 10 runs (259 to 261 atoms): 4 to 16 s each on one shared H100.", "HSE06 relaxation in our DFT code, 6 runs (260 to 261 atoms): 300 to 962 s each on 32 vCPUs (AMD EPYC).", "HSE06 single point with a search for lower states in our DFT code (260 atoms): 1,134 s on 32 vCPUs (AMD EPYC).", "HSE06 relaxation in our DFT code, 3 runs (259 to 261 atoms): 24 to 61 s each on one H200.", "HSE06 relaxation in our DFT code (259 atoms): 54 s on one H100.", "HSE06 single point with a search for lower states in our DFT code, 2 runs (259 to 261 atoms): 66 to 70 s each on one H100.", "HISS single point with a search for lower states in our DFT code, 2 runs (259 to 260 atoms): 78 to 80 s each on one H200.", "HISS single point with a search for lower states in our DFT code (260 atoms): 1,857 s on 32 vCPUs (Intel Xeon).", "TASK single point with a search for lower states in our DFT code, 2 runs (259 to 260 atoms): 219 to 305 s each on 32 vCPUs (AMD EPYC).", "HSE06 single point with a search for lower states in our DFT code, 3 runs (260 to 261 atoms): 59 to 71 s each on one H200."]}